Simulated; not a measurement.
{"formula": "NH4C2HO4", "space_group": "P2_1/c", "property": "electric field gradients and quadrupole couplings", "method": {"name": "r²SCAN+rVV10", "program": "dft", "known_error": "In our tests on 74 crystals, 83 quadrupole couplings of various elements lay typically 10% from the measured ones, and within 25% four times in five, though small ones can be far off."}, "notes": ["The gradients are for atoms at rest. Vzz is the tensor's principal value of largest size. A coupling is the size of eQVzz/h, for the isotope's tabulated quadrupole moment Q (Stone, IAEA, INDC(NDS)-0833, 2021). A site's number counts its element's sites in the structure's order.", "Our tests had no ²H, and no ¹⁴N in a molecule. Where water or a CH₃, NH₃ or NH₄ group turns, a measured coupling is an average, and can be far smaller.", "The remaining notes are on the crystal's structure and ground state.", "In a crystal of molecules, the gap in r²SCAN+rVV10 was typically 35 to 45% narrower than by G₀W₀ in our tests."], "caution": "Some of these results are doubtful; see the notes after them.", "structure": {"cell": {"a": 4.383, "b": 13.51, "c": 7.095, "beta": 98.55}, "sites": [["C", "4e", 0.1011, 0.1748, 0.3873], ["C", "4e", 0.1758, 0.6593, 0.2732], ["H", "4e", 0.0904, 0.5214, 0.751], ["H", "4e", 0.2301, 0.6399, 0.7612], ["H", "4e", 0.2872, 0.5641, 0.5821], ["H", "4e", 0.3859, 0.2304, 0.0113], ["H", "4e", 0.5318, 0.0445, 0.6957], ["O", "4e", 0.191, 0.2328, 0.9114], ["O", "4e", 0.2327, 0.5719, 0.3233], ["O", "4e", 0.2202, 0.1043, 0.4764], ["O", "4e", 0.3175, 0.7353, 0.3409], ["N", "4e", 0.2674, 0.5673, 0.7251]], "relaxed_in": "r²SCAN+rVV10", "starting_structure": "a calculated one from the Materials Project"}, "values": {"sites": {"C1": {"Vzz_1e21_V_per_m2": 3.7, "asymmetry": 0.74}, "C2": {"Vzz_1e21_V_per_m2": 3.56, "asymmetry": 0.16}, "H1": {"Vzz_1e21_V_per_m2": 2.81, "asymmetry": 0.02, "isotope": "2H", "quadrupole_coupling_size_MHz": 0.194, "highest_NQR_line_MHz": 0.147}, "H2": {"Vzz_1e21_V_per_m2": 2.69, "asymmetry": 0.02, "isotope": "2H", "quadrupole_coupling_size_MHz": 0.186, "highest_NQR_line_MHz": 0.141}, "H3": {"Vzz_1e21_V_per_m2": 2.73, "asymmetry": 0.01, "isotope": "2H", "quadrupole_coupling_size_MHz": 0.189, "highest_NQR_line_MHz": 0.142}, "H4": {"Vzz_1e21_V_per_m2": 1.95, "asymmetry": 0.16, "isotope": "2H", "quadrupole_coupling_size_MHz": 0.135, "highest_NQR_line_MHz": 0.106}, "H5": {"Vzz_1e21_V_per_m2": 3.27, "asymmetry": 0.03, "isotope": "2H", "quadrupole_coupling_size_MHz": 0.226, "highest_NQR_line_MHz": 0.171}, "O1": {"Vzz_1e21_V_per_m2": 12.1, "asymmetry": 0.14, "isotope": "17O", "quadrupole_coupling_size_MHz": 7.46, "highest_NQR_line_MHz": 2.23}, "O2": {"Vzz_1e21_V_per_m2": -13.2, "asymmetry": 0.38, "isotope": "17O", "quadrupole_coupling_size_MHz": 8.17, "highest_NQR_line_MHz": 2.38}, "O3": {"Vzz_1e21_V_per_m2": -15.5, "asymmetry": 0.01, "isotope": "17O", "quadrupole_coupling_size_MHz": 9.57, "highest_NQR_line_MHz": 2.87}, "O4": {"Vzz_1e21_V_per_m2": -11.3, "asymmetry": 0.69, "isotope": "17O", "quadrupole_coupling_size_MHz": 7.01, "highest_NQR_line_MHz": 1.95}, "N": {"Vzz_1e21_V_per_m2": -0.47, "asymmetry": 0.89, "Vzz_axis": "towards a neighbouring H", "isotope": "14N", "quadrupole_coupling_size_MHz": 0.233, "highest_NQR_line_MHz": 0.227}}}, "ground_state": {"method": "r²SCAN+rVV10", "program": "dft", "energy_above_hull_meV_per_atom": 65, "magnetic_order": "none"}, "notes_on_the_results": {"notes": ["By Löwdin's projections, N's p orbital along the axis of Vzz holds 1.42 electrons, and the two across it 1.41 each on average. These counts move charge from anions to cations, so they compare only between sites with like neighbours, and to about 0.03 electron. In our tests an imbalance of under 0.2 electron followed the gradient poorly.", "Where the asymmetry is near 1, Vzz's sign and axis say little."]}, "run_times": {"this_property": ["r²SCAN+rVV10 single point with electric field gradients (48 atoms, 108 k-points): 20 s on 16 vCPUs (Intel Xeon).", "r²SCAN+rVV10 single point (48 atoms, 108 k-points): 20 s on 16 vCPUs (AMD EPYC).", "Together these used 11 vCPU-minutes."]}}